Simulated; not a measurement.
{"formula": "C6H10O3", "space_group": "P-1", "property": "spin–orbit splittings at the band edges", "method": {"name": "r²SCAN with spin–orbit coupling", "program": "dft", "known_error": "In our tests on 11 semiconductors with no atom heavier than tellurium, r²SCAN's split-off energies were typically 5% under the measured ones (in Carrier and Wei, arXiv:cond-mat/0403409), while its gaps are usually too narrow, and its spin splittings have had only one test against measurement (Sakano et al., arXiv:1205.3005)."}, "notes": ["The bands, and so the gap, were made self-consistent with spin–orbit coupling, with no atom moved.", "The crystal has an inversion, which with time reversal keeps every level twofold, so no band's spins are split.", "Coordinates of k are in the reciprocal axes of the conventional cell.", "The remaining notes are on the crystal's structure and ground state.", "In a crystal of molecules, the gap in r²SCAN+rVV10 was typically 35 to 45% narrower than by G₀W₀ in our tests."], "values": {"r²SCAN_gap_without_the_coupling_eV": 2.84, "r²SCAN_gap_with_the_coupling_eV": 2.84, "valence_top_at": "zone-boundary point k = (0, 0, 0.5)", "conduction_bottom_at": "near k = (0.38, 0.25, −0.42)", "valence_spin_splitting_meV": 0, "valence_spin_splitting_coefficient_α_eV_Å": 0, "conduction_spin_splitting_meV": 0, "conduction_spin_splitting_coefficient_α_eV_Å": 0}, "structure": {"cell": {"a": 6.646, "b": 6.908, "c": 7.738, "alpha": 111.48, "beta": 95.07, "gamma": 107.91}, "sites": [["C", "2i", 0.1302, 0.1919, 0.3751], ["C", "2i", 0.1372, 0.318, 0.0959], ["C", "2i", 0.1903, 0.3164, 0.5931], ["C", "2i", 0.1819, 0.3709, 0.3021], ["C", "2i", 0.268, 0.5773, 0.4489], ["C", "2i", 0.2779, 0.5583, 0.6297], ["H", "2i", -0.0291, 0.1988, 0.0274], ["H", "2i", 0.0422, 0.9146, 0.6787], ["H", "2i", 0.0486, 0.2829, 0.6551], ["H", "2i", 0.1587, 0.4666, 0.0691], ["H", "2i", 0.2221, 0.083, 0.3242], ["H", "2i", 0.2454, 0.2392, 0.0255], ["H", "2i", 0.3102, 0.2743, 0.6631], ["H", "2i", 0.3693, 0.7871, 0.3306], ["H", "2i", 0.4094, 0.7727, 0.0267], ["H", "2i", 0.4605, 0.0016, 0.7972], ["O", "2i", 0.3341, 0.7825, 0.4525], ["O", "2i", 0.3475, 0.7208, 0.7869], ["O", "2i", 0.469, 0.8372, 0.1642]], "relaxed_in": "r²SCAN+rVV10", "starting_structure": "a measured one from the Crystallography Open Database"}, "ground_state": {"method": "r²SCAN+rVV10", "program": "dft", "energy_above_hull_meV_per_atom": 134, "magnetic_order": "none"}, "notes_on_the_results": {"notes": ["Without the coupling, neither edge is a threefold level that lies clear of the other bands, so no split-off energy is given.", "The remaining notes are on the crystal's structure and ground state.", "Its volume ends 7% smaller than in the measured structure from which it began. The calculation leaves out thermal and zero-point expansion."]}, "run_times": {"this_property": ["r²SCAN single point, 2 runs (38 atoms): 7 s (36 k-points) and 11 s (150 k-points) on 16 vCPUs (AMD EPYC).", "r²SCAN single point with band energies, 3 runs (38 atoms, 36 k-points): from 6 s (bands at 44 k-points) to 10 s (bands at 155 k-points) on 16 vCPUs (AMD EPYC), summing to 22 s.", "r²SCAN+SOC single point with band energies (38 atoms, 36 k-points, with a search for the band edges over many further k-points): 11 s on 16 vCPUs (AMD EPYC).", "Together these used 14 vCPU-minutes."]}}